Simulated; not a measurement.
{"title": "Cl* + H* → HCl(g), at the two atoms of one dimer (Ge–Cl and Ge–H) on Si(001)-2×1", "sort": "recombinative desorption", "process": "epitaxy on Si from the vapour, or its doping, pretreatment or contamination", "equation": "Cl* + H* → HCl(g)", "surface": "Si(001)-2×1: rows of dimers, eight to a cell. It is clean but for the reacting site. The site is the two atoms of one dimer (Ge and Ge), of which the first bears Cl and the second H. In the equation, * marks a group on the surface.", "series": [{"series": "recombinative desorption, as the reaction changes (crystal: Si; face: (001)-2×1; cover of the other sites: none; site: the two atoms of one dimer; site's atoms: Ge and Ge)", "what_changes": "the reaction", "here": "Cl* + H* → HCl(g), at the two atoms of one dimer (Ge–Cl and Ge–H)"}, {"series": "recombinative desorption, as the site's atoms change (reaction: Cl* + H* → HCl(g); crystal: Si; face: (001)-2×1; cover of the other sites: none; site: the two atoms of one dimer)", "what_changes": "the site's atoms", "here": "at the two atoms of one dimer (Ge–Cl and Ge–H)"}, {"series": "recombinative desorption, as the crystal changes (reaction: Cl* + H* → HCl(g); face: (001)-2×1; cover of the other sites: none; strain: that of growth on Si; at the two atoms of one dimer (Ge–Cl and Ge–H))", "what_changes": "the crystal", "here": "Si"}, {"series": "recombinative desorption, as the face changes (reaction: Cl* + H* → HCl(g); crystal: Si; cover of the other sites: none; site's atoms: Ge and Ge)", "what_changes": "the face", "here": "(001)-2×1, at the two atoms of one dimer (Ge–Cl and Ge–H)"}, {"series": "recombinative desorption, as the cover of the other sites changes (reaction: Cl* + H* → HCl(g); crystal: Si; face: (001)-2×1; at the two atoms of one dimer (Ge–Cl and Ge–H))", "what_changes": "the cover of the other sites", "here": "none"}, {"series": "recombinative desorption, as the site changes (reaction: Cl* + H* → HCl(g); crystal: Si; face: (001)-2×1; cover of the other sites: none; site's atoms: Ge and Ge)", "what_changes": "the site", "here": "at the two atoms of one dimer (Ge–Cl and Ge–H)"}], "method": {"slab": "The slab has 7 atomic layers, and was built at the bulk's r²SCAN+rVV10 lattice constants. Its lowest two layers are held, as is the underside's ending of H. The top's reconstruction and cover were chosen, and weren't tested against others. For this record DFT relaxed all but the 64 held atoms of the slab's 146 (Ge₂Si₁₁₀H₃₃Cl), in a periodic cell of 15.37 by 15.37 Å at 90° (2.36 nm²) that is 25 Å high.", "dft": "Plane-wave PAW DFT in our DFT code, with a cutoff of 510 eV (around which the plane waves fade out), the single k-point (0.25, 0.25), Gaussian smearing of 0.02 eV and a dipole correction. Each gas is one molecule in a box, at the same cutoff. Structures were converged on r²SCAN+rVV10's own forces, to 0.03 eV/Å unless a doubt says otherwise, by our optimiser, in which a learned potential only chooses the next point. Each energy is then a single point with a search for lower electronic states, magnetic ones included. The values in HSE06-D3(BJ), rev-vdW-DF2 and RPBE are such single points on r²SCAN+rVV10's structures, and not those methods' own minima or saddles. RPBE has no dispersion term, so can put a state that dispersion binds, as it does a large adsorbed molecule, far too high.", "search": "Paths were searched with the potential PET-MAD (PET-MAD-S 1.6, learned from r²SCAN without spin), with D3(BJ) added. From 3 choices of reacting atoms it relaxed 189 poses with the bonds half made, tried to climb from 3 of them to saddles, and drove the bonds from 20 other starts, and found 23 paths, repeats included. One of the lowest paths was then tried in DFT. Each saddle has a negative curvature in DFT, and was followed down on both sides. A lower path, or another reaction altogether, may exist.", "zero_point_terms": "They are harmonic, from the vibrations of 8 atoms at and around the reacting bonds, with all the others held. Each is for r²SCAN+rVV10's own states, and needn't suit a method whose value is between others.", "warnings": "The optimiser's points go through the program's interface for dynamics, which can warn of a trajectory's energy whenever the search jumps to an unrelated structure. A real change of electronic state at a given structure shows against its single point, and is then listed as a doubt."}, "known_errors": ["This sort of step missed our check against measurements. Against 6 measured barriers to the desorption of H₂ from Si, Ge and diamond, and of HCl and HBr from Ge, with zero-point terms added and the lowest of our mechanisms for each, r²SCAN+rVV10 was off by 0.33 eV on average (15% of their mean size), and too high in 4. On the same structures the error was 0.34 eV (15%) in HSE06-D3(BJ), 0.43 eV (19%) in rev-vdW-DF2, 0.49 eV (21%) in RPBE. Of 8 differences over 0.3 eV between those cases, r²SCAN+rVV10 had the right sign in 8, and was off by 0.63 eV (39%) on average. Most of the references rest on desorption peaks with an assumed prefactor, and are uncertain by about 15%. The largest misses, on diamond, are each for one mechanism. ", "In 94 random steps of this kind, a second search with two to four times the tries found a path more than 0.1 eV lower, or one with no barrier, in 6, where barriers averaged 1.0 eV. Six slower ones hadn't ended, and neither search can find a mechanism that wasn't among its routes.", "On our structures, mostly of non-metals, VASP's single points repeated 133 of r²SCAN+rVV10's barriers to 0.008 eV on average (1% of their mean size), and 159 reaction energies to 0.012 eV (1%). A finer k-mesh moved such values by under 0.01 eV on average (under 1%), and by 0.17 eV at most.", "Energies are electronic ones, extrapolated to no smearing, with no zero-point, thermal or entropy terms and no spin–orbit coupling. They hold for this slab and coverage, and the slab's size wasn't varied for this case."], "reacting_bonds": {"site_and_mechanism": "the two groups join and leave", "bonds_to_form": ["Cl146–H145"], "bonds_to_break": ["Ge12–H145"], "pairs_that_the_search_drew_together": ["Ge11–H145"], "bonds_free_to_break_or_stay": ["Ge11–Cl146"]}, "outcome": "One saddle was found on the path. The path's largest rise is from the surface before the step to the products apart.", "values": [{"quantity": "barrier", "definition": "The energy of the saddle less that of the surface before the step.", "eV": {"r²SCAN+rVV10": 1.66, "HSE06-D3(BJ)": 1.66, "rev-vdW-DF2": 1.43, "RPBE": 1.45}, "agreement": "The slab's 3 methods with dispersion span 0.23 eV, or 14% of r²SCAN+rVV10's value.", "zero_point_term_to_add_eV": {"r²SCAN+rVV10": -0.08}}, {"quantity": "reverse barrier", "definition": "The energy of the saddle less that of the path's end.", "eV": {"r²SCAN+rVV10": 0.04, "HSE06-D3(BJ)": 0.09, "rev-vdW-DF2": 0.07, "RPBE": 0.12}, "agreement": "The slab's 3 methods with dispersion span 0.05 eV.", "zero_point_term_to_add_eV": {"r²SCAN+rVV10": -0.05}}, {"quantity": "largest rise", "definition": "Each method's own largest rise from one state to a later one, between the reactants and the products, among the states that it calculated. In r²SCAN+rVV10 it's from the surface before the step to the products apart.", "eV": {"r²SCAN+rVV10": 1.98, "HSE06-D3(BJ)": 1.93, "rev-vdW-DF2": 1.66, "RPBE": 1.45}, "agreement": "The slab's 3 methods with dispersion span 0.32 eV, or 16% of r²SCAN+rVV10's value.", "zero_point_term_to_add_eV": {"r²SCAN+rVV10": -0.06}}, {"quantity": "reaction energy", "definition": "The energy of the products apart less that of the surface before the step. It's negative where the step releases energy. The surface after is the lowest of 3 relaxed forms.", "eV": {"r²SCAN+rVV10": 1.98, "HSE06-D3(BJ)": 1.93, "rev-vdW-DF2": 1.66, "RPBE": 1.32}, "agreement": "The slab's 3 methods with dispersion agree on the sign, and span 0.32 eV, or 16% of r²SCAN+rVV10's value. RPBE, without dispersion, has the same sign as r²SCAN+rVV10.", "zero_point_term_to_add_eV": {"r²SCAN+rVV10": -0.06}}, {"quantity": "reaction energy before anything leaves", "definition": "The energy of the path's end less that of the surface before the step.", "eV": {"r²SCAN+rVV10": 1.62, "HSE06-D3(BJ)": 1.57, "rev-vdW-DF2": 1.36, "RPBE": 1.32}, "agreement": "The slab's 3 methods with dispersion agree on the sign, and span 0.26 eV, or 16% of r²SCAN+rVV10's value. RPBE, without dispersion, has the same sign as r²SCAN+rVV10.", "zero_point_term_to_add_eV": {"r²SCAN+rVV10": -0.03}}, {"quantity": "desorption energy of what leaves", "definition": "The energy of the products apart less that of the path's end. It includes the surface's relaxation afterwards, and no barrier to it was searched for.", "eV": {"r²SCAN+rVV10": 0.36, "HSE06-D3(BJ)": 0.36, "rev-vdW-DF2": 0.3, "RPBE": 0.0}, "agreement": "The slab's 3 methods with dispersion agree on the sign, and span 0.06 eV, or 17% of r²SCAN+rVV10's value.", "zero_point_term_to_add_eV": {"r²SCAN+rVV10": -0.04}}], "rate_constants": {"about": "log₁₀ of rates in s⁻¹ over one saddle at one site, by harmonic transition-state theory. Each takes its method's energies, and r²SCAN+rVV10's quantum vibrations of the atoms that the zero-point terms cover, with those under 50 cm⁻¹ raised to that. The spread is that of the methods with dispersion. It isn't the whole error, since tunnelling, other paths, anharmonic motion and the other atoms' entropy are left out. None is given where a barrier is too low for the theory, or from a molecule that the method binds by under 3kT. They haven't been checked against measurements, and aren't rates of growth or etching.", "tables": [{"of": "From the surface before the step over the saddle. The products lie above this saddle, so the whole step can be far slower.", "rates": [{"celsius": 400, "log10_per_second": {"r²SCAN+rVV10": 1.1, "HSE06-D3(BJ)": 1.1, "rev-vdW-DF2": 2.9, "RPBE": 2.7}, "spread_in_decades": 1.8}, {"celsius": 600, "log10_per_second": {"r²SCAN+rVV10": 3.9, "HSE06-D3(BJ)": 3.9, "rev-vdW-DF2": 5.2, "RPBE": 5.1}, "spread_in_decades": 1.3}, {"celsius": 800, "log10_per_second": {"r²SCAN+rVV10": 5.6, "HSE06-D3(BJ)": 5.6, "rev-vdW-DF2": 6.7, "RPBE": 6.6}, "spread_in_decades": 1.1}, {"celsius": 1000, "log10_per_second": {"r²SCAN+rVV10": 6.8, "HSE06-D3(BJ)": 6.8, "rev-vdW-DF2": 7.8, "RPBE": 7.7}, "spread_in_decades": 1.0}]}, {"of": "Backwards from the path's end over the saddle. The molecule can desorb instead, so this doesn't rank gases by how readily they react.", "rates": [{"celsius": 400, "log10_per_second": {"r²SCAN+rVV10": null, "HSE06-D3(BJ)": 11.4, "rev-vdW-DF2": null, "RPBE": null}}, {"celsius": 600, "log10_per_second": {"r²SCAN+rVV10": null, "HSE06-D3(BJ)": 11.5, "rev-vdW-DF2": null, "RPBE": null}}, {"celsius": 800, "log10_per_second": {"r²SCAN+rVV10": null, "HSE06-D3(BJ)": 11.5, "rev-vdW-DF2": null, "RPBE": null}}]}]}, "notes": ["HSE06-D3(BJ)'s values are less sure, since the program warned of the surface before the step, the saddle, the path's end and the surface after the step (dispersion reference change)."], "states": {"about": "All of these are r²SCAN+rVV10's, unless a key names another method. An atom's number is its place in the cell, and a bonded neighbour is any atom within about 1.3 times the sum of the covalent radii, which at a saddle can be a mere contact. Energies count from the surface before the step, with any arriving gas far away. An imaginary wavenumber is from DFT's curvature along a direction that the optimiser's model gave, so its size is a lower limit. Stiff vibrations are the harmonic ones above 1300 cm⁻¹, of the atoms around the reacting bonds alone. Bader's charges are left out where their basins were doubtful, and on a slab with covalent bonds between like atoms, where their signs can mislead. Löwdin's are on another scale, and are too positive by the electrons that their orbitals miss, as their mean shows. A slab's gap and edges are those of the whole thin slab at its k-points, surface states and underside included, so they aren't the material's own. Those points omit Γ, so they can overstate even the slab's gap, and serve only to compare states. Where a molecule has no bound empty level, its LUMO is a state of its box. The dipole is the whole cell's, and is positive where its positive end is on top.", "in_order": [{"state": "the surface before the step", "is": "a minimum", "energy_eV": 0.0, "lengths_Å": {"Cl146–H145": 3.89, "Ge12–H145": 1.53, "Ge11–H145": 3.42, "Ge11–Cl146": 2.18}, "stiff_vibrations_per_cm": [2086], "bonded_neighbours_Å": {"Ge11": "Cl146 2.18, Si27 2.40, Si23 2.40, Ge12 2.49", "Ge12": "H145 1.53, Si28 2.40, Si24 2.40, Ge11 2.49", "H145": "Ge12 1.53", "Cl146": "Ge11 2.18"}, "loewdin_charges_e": {"Ge11": 0.28, "Ge12": 0.07, "H145": 0.0, "Cl146": -0.26, "mean of all atoms": 0.04}, "gap_eV": {"r²SCAN+rVV10": 0.65, "HSE06-D3(BJ)": 1.03}, "band_edges_from_the_vacuum_eV": {"r²SCAN+rVV10": {"highest_filled": -5.46, "lowest_empty": -4.81}, "HSE06-D3(BJ)": {"highest_filled": -5.63, "lowest_empty": -4.61}}, "dipole_e_Å": -0.45}, {"state": "the path's start", "is": "a minimum", "energy_eV": 0.0, "lengths_Å": {"Cl146–H145": 3.92, "Ge12–H145": 1.53, "Ge11–H145": 3.44, "Ge11–Cl146": 2.18}}, {"state": "the saddle", "is": "a saddle", "energy_eV": 1.66, "lengths_Å": {"Cl146–H145": 1.44, "Ge12–H145": 2.04, "Ge11–H145": 2.5, "Ge11–Cl146": 2.56}, "angles_deg": {"Ge12–H145–Cl146": 142, "Ge11–Cl146–H145": 71}, "imaginary_wavenumber_per_cm": 186, "bonded_neighbours_Å": {"Ge11": "Si23 2.39, Si27 2.39, Ge12 2.52, Cl146 2.56", "Ge12": "Si28 2.43, Si24 2.43, Ge11 2.52", "H145": "Cl146 1.44", "Cl146": "H145 1.44, Ge11 2.56"}, "loewdin_charges_e": {"Ge11": 0.21, "Ge12": -0.18, "H145": 0.19, "Cl146": -0.1, "mean of all atoms": 0.04}, "gap_eV": {"r²SCAN+rVV10": 0.64, "HSE06-D3(BJ)": 1.01}, "dipole_e_Å": -0.27}, {"state": "the path's end", "is": "a minimum", "energy_eV": 1.62, "lengths_Å": {"Cl146–H145": 1.3, "Ge12–H145": 2.83, "Ge11–H145": 2.83, "Ge11–Cl146": 2.77}, "stiff_vibrations_per_cm": [2716], "bonded_neighbours_Å": {"Ge11": "Si27 2.39, Si23 2.39, Ge12 2.54, Cl146 2.77", "Ge12": "Si24 2.46, Si28 2.46, Ge11 2.54", "H145": "Cl146 1.30", "Cl146": "H145 1.30, Ge11 2.77"}, "loewdin_charges_e": {"Ge11": 0.18, "Ge12": -0.21, "H145": 0.27, "Cl146": -0.05, "mean of all atoms": 0.04}, "gap_eV": {"r²SCAN+rVV10": 0.63, "HSE06-D3(BJ)": 1.01}, "dipole_e_Å": -0.1}, {"state": "the surface after the step", "is": "a minimum", "bonded_neighbours_Å": {"Ge11": "Si27 2.38, Si23 2.38, Ge12 2.52", "Ge12": "Si24 2.47, Si28 2.47, Ge11 2.52"}, "loewdin_charges_e": {"Ge11": 0.19, "Ge12": -0.13, "mean of all atoms": 0.04}, "gap_eV": {"r²SCAN+rVV10": 0.6, "HSE06-D3(BJ)": 0.98}, "band_edges_from_the_vacuum_eV": {"r²SCAN+rVV10": {"highest_filled": -5.32, "lowest_empty": -4.72}, "HSE06-D3(BJ)": {"highest_filled": -5.48, "lowest_empty": -4.5}}, "dipole_e_Å": -0.29}, {"state": "the leaving gas", "is": "a molecule of HCl", "lengths_Å": {"Cl146–H145": 1.28}, "stiff_vibrations_per_cm": [2972], "bonded_neighbours_Å": {"H145": "Cl146 1.28", "Cl146": "H145 1.28"}, "loewdin_charges_e": {"H145": 0.28, "Cl146": -0.19, "mean of all atoms": 0.05}, "homo_lumo_gap_eV": {"r²SCAN+rVV10": 7.77, "HSE06-D3(BJ)": 8.29}}]}, "structures": {"about": "Positions in Å of the reacting groups and the atoms that hold them, with the vacuum along +z. The slab is periodic in its plane, so two bonded atoms may be printed a cell apart. The minima and saddles are r²SCAN+rVV10's.", "the path's start": "Ge11 8.30 7.69 14.95; Ge12 10.80 7.69 15.06; Si23 7.79 5.65 13.78; Si24 11.43 5.78 13.76; Si27 7.79 9.72 13.79; Si28 11.43 9.60 13.76; H145 11.38 7.69 16.47; Cl146 7.49 7.69 16.98", "the saddle": "Ge11 8.49 7.69 14.72; Ge12 10.94 7.69 15.29; Si23 7.77 5.61 13.78; Si24 11.45 5.83 13.80; Si27 7.77 9.76 13.78; Si28 11.45 9.54 13.80; H145 9.70 7.68 16.91; Cl146 8.31 7.68 17.27", "the path's end": "Ge11 8.56 7.69 14.69; Ge12 10.99 7.69 15.41; Si23 7.78 5.62 13.78; Si24 11.44 5.87 13.81; Si27 7.78 9.75 13.78; Si28 11.44 9.51 13.81; H145 9.05 7.69 17.48; Cl146 7.76 7.68 17.35"}, "run_times": ["relaxations with the learned potential PET-MAD and D3(BJ) (146 atoms): 45 s on 8 vCPUs (Intel Xeon).", "r²SCAN+rVV10 relaxation in our DFT code, with the learned potential PET-MAD choosing the steps, 7 runs (144 to 146 atoms): 55 to 657 s each on 16 vCPUs (AMD EPYC).", "r²SCAN+rVV10 single point in our DFT code, with a search for lower electronic states, 10 runs (144 to 146 atoms): 128 to 832 s each on 16 vCPUs (AMD EPYC).", "search for the step's paths with the learned potential PET-MAD and D3(BJ) (146 atoms): 1,204 s on 16 vCPUs (Intel Xeon).", "r²SCAN+rVV10 search for saddles and their ends in our DFT code, with the learned potential PET-MAD choosing the steps (146 atoms): 539 s on 16 vCPUs (AMD EPYC).", "r²SCAN+rVV10 relaxation of a molecule in our DFT code, with the learned potential PET-MAD choosing the steps (2 atoms): 13 s on 8 vCPUs (AMD EPYC).", "r²SCAN+rVV10 single point of a molecule in our DFT code, with a search for lower electronic states (2 atoms): 24 s on 8 vCPUs (AMD EPYC).", "rev-vdW-DF2 single point of a molecule in our DFT code, with a search for lower electronic states (2 atoms): 13 s on 8 vCPUs (AMD EPYC).", "RPBE single point of a molecule in our DFT code, with a search for lower electronic states (2 atoms): 7 s on 8 vCPUs (AMD EPYC).", "HSE06-D3(BJ) single point of a molecule in our DFT code, with a search for lower electronic states (2 atoms): 14 s on 8 vCPUs (AMD EPYC).", "rev-vdW-DF2 single point in our DFT code, with a search for lower electronic states (146 atoms): 78 s on 16 vCPUs (AMD EPYC).", "RPBE single point in our DFT code, with a search for lower electronic states (146 atoms): 43 s on 16 vCPUs (AMD EPYC).", "HSE06-D3(BJ) single point in our DFT code, with a search for lower electronic states (146 atoms): 21 s on one H200.", "rev-vdW-DF2 single points on 3 structures in our DFT code, with a search for lower electronic states (146 atoms): 178 s on 16 vCPUs (AMD EPYC).", "RPBE single points on 3 structures in our DFT code, with a search for lower electronic states (146 atoms): 134 s on 16 vCPUs (AMD EPYC).", "HSE06-D3(BJ) single points on 3 structures in our DFT code, with a search for lower electronic states (146 atoms): 68 s on one H200.", "r²SCAN+rVV10 force constants by finite differences in our DFT code, 4 runs (144 to 146 atoms): 369 to 598 s each on 16 vCPUs (AMD EPYC).", "r²SCAN+rVV10 force constants by finite differences in our DFT code (2 atoms): 27 s on 8 vCPUs (AMD EPYC)."]}